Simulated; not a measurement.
{"formula": "ScGaS2", "space_group": "P6_3/mmc", "property": "orbital make-up of the electronic states", "method": {"name": "r²SCAN, with Löwdin's projections of the states", "program": "our DFT code", "known_error": "In our tests on 61 crystals, our DFT code and VASP agreed within 0.05 eV on a centre and 1 point on a share nine times in ten, but another choice of orbitals often changes a share by 10 to 60% of itself, and typically moves a centre by 0.1 eV, or by 0.3 for an early metal's d and 0.7 for a metal's p."}, "notes": ["Our DFT code projects the states on free atoms' orbitals, made orthogonal by Löwdin's method, and our own script averages over energy, so counts and shares are approximate.", "A shell's centre is the mean energy of the middle 80% of its filled states, over all its element's atoms, and its marks are the means around their 10% and 90% points. Its count includes its share of the bonds, so a formally empty shell has one too.", "Energies are from the valence-band top, and states are counted down to −17 eV. A shell may have gaps between its marks, so its centre is a mean and needn't be a level. Weight in a distant band can pull a mark far out, and the centre too.", "The shares of the highest filled and the lowest empty state are means over any states that are degenerate with them. Those within 0.3 eV can differ, since a flatter band nearby can outweigh that state.", "The rest of the states lies in shells that aren't named, such as most elements' outer s, or in no orbital, as between the atoms. Most metals' empty p shells aren't projected on, so their neighbours' counts and shares take in part of that weight.", "The d shell of Sc is wide enough to take in part of the neighbours' states, so its weight in the filled states can be too high."], "structure": {"cell": {"a": 3.716, "c": 14.054}, "sites": [["Sc", "2a", 0, 0, 0], ["Ga", "2c", "1/3", "2/3", 0.25], ["S", "4f", "1/3", "2/3", 0.6034]], "relaxed_in": "r²SCAN", "starting_structure": "a calculated one from the Alexandria database"}, "values": {"filled_shells": {"Sc 3d": {"electrons_per_atom": 1.6, "centre_eV": null, "lower_mark_eV": null, "upper_mark_eV": -2.0}, "Ga 4s": {"electrons_per_atom": 1.8, "centre_eV": -4.46, "lower_mark_eV": -7.0, "upper_mark_eV": -1.6}, "Ga 4p": {"electrons_per_atom": 1.0, "centre_eV": null, "lower_mark_eV": null, "upper_mark_eV": -3.1}, "S 3p": {"electrons_per_atom": 4.7, "centre_eV": -3.72, "lower_mark_eV": -5.7, "upper_mark_eV": -2.2}}, "shares_within_0.3_eV_of_the_valence_band_top_percent": {"S 3p": 65, "Ga 4s": 29, "Sc 3d": 3, "Ga 4p": 1, "the rest": 3}, "shares_within_0.3_eV_of_the_conduction_band_bottom_percent": {"Sc 3d": 78, "S 3p": 8, "Ga 4p": 6, "Ga 4s": 1, "the rest": 8}, "shares_of_the_highest_filled_state_percent": {"S 3p": 68, "Ga 4s": 30, "the rest": 2}, "shares_of_the_lowest_empty_state_percent": {"Sc 3d": 81, "S 3p": 7, "Ga 4s": 1, "Ga 4p": 1, "the rest": 10}}, "ground_state": {"method": "r²SCAN", "program": "our DFT code", "energy_above_hull_meV_per_atom": 162, "magnetic_order": "none"}, "notes_on_the_results": {"notes": ["Part of Sc 3d lies far down, among the s bands, which pull its lower mark down to −10.7 eV, and can pull its centre too, which comes out at −4.02 eV, so neither is given as a value.", "Part of Ga 4p lies far down, among the s bands, which pull its lower mark down to −13.6 eV, and can pull its centre too, which comes out at −6.32 eV, so neither is given as a value.", "The remaining notes are on the crystal's structure and ground state.", "At its size, the gap in r²SCAN is typically 20 to 40% too narrow, by our tests, and can be under half the real one."]}, "run_times": {"this_property": ["Our DFT code, r²SCAN single point with density of states (8 atoms, 243 k-points, 1,156-point k-mesh for the density of states): 7 s on 16 vCPUs (AMD EPYC)."]}}